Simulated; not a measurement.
{"formula": "Hf3Ti3GaSb2", "space_group": "P-62m", "property": "relaxed structure and formation energy", "method": {"name": "r²SCAN", "program": "dft", "known_error": "On compounds other than oxides and halides in our tests, it missed measured formation enthalpies by 0.06 eV per atom and volumes by 1.6% on average. Its competing phases and elements may have used any of our builds. Put on one zero, their energies agreed within 0.13 meV per atom in nine of ten, but about one magnetic run in fifty ended in another state."}, "notes": ["A learned potential took the relaxation's first steps, and DFT finished it. No distortion of lower symmetry was looked for, except any that an order of spins or orbitals brings, so the crystal may be unstable against one.", "The values with spin–orbit coupling rest on a further run, with no atom moved. All the others leave it out.", "The hull is built from a list of measured and predicted phases of these elements, in the same method. Most of those were relaxed by a learned potential and then loosely by DFT, which in a few left the potential's cell as it was.", "In our tests the cohesive energies of 22 transition metals missed by 0.4 eV per atom on average, and a compound carries its elements' errors in proportion.", "The states at the Fermi level are averaged over about 0.1 eV.", "Our list of phases has no other structure of this formula, so none was compared."], "structure": {"cell": {"a": 7.208, "c": 3.89}, "sites": [["Hf", "3f", 0.3964, 0, 0], ["Ti", "3g", 0.7658, 0, 0.5], ["Ga", "1a", 0, 0, 0], ["Sb", "2d", "1/3", "2/3", 0.5]], "relaxed_in": "r²SCAN", "before_relaxation": {"source": "a calculated one from the Open Quantum Materials Database", "space_group": "P-62m", "cell": {"a": 7.241, "c": 3.886}, "sites": [["Hf", "3f", 0.3957, 0, 0], ["Ti", "3g", 0.7648, 0, 0.5], ["Ga", "1a", 0, 0, 0], ["Sb", "2d", "1/3", "2/3", 0.5]]}}, "values": {"formation_energy_eV_per_atom": -0.61, "energy_above_hull_meV_per_atom": 0, "cohesive_energy_eV_per_atom": 5.17, "band_gap_eV": 0.0, "states_at_fermi_level_per_eV_per_atom": 0.27, "unenhanced_sommerfeld_coefficient_mJ_per_K2_per_mol_of_atoms": 0.64, "density_g_per_cm3": 9.41, "volume_Å3_per_atom": 19.45, "magnetic_order": "none", "formation_energy_with_spin_orbit_eV_per_atom": -0.609, "band_gap_with_spin_orbit_eV": 0.0, "states_at_fermi_level_with_spin_orbit_per_eV_per_atom": 0.27, "dimensions_of_bonding": 3, "is_polar": false, "nearest_neighbours_Å": {"Ti–Ga": 2.58, "Ti–Sb": 2.83, "Hf–Ga": 2.86}, "neighbours": {"Hf": "1 Ga at 2.86 Å, 4 Sb at 2.94 Å and 6 Ti (4 at 3.16 and 2 at 3.30 Å)", "Ti": "2 Ga at 2.58 Å, 2 Sb at 2.83 Å, 2 Ti at 2.92 Å and 6 Hf (4 at 3.16 and 2 at 3.30 Å)", "Ga": "6 Ti at 2.58 Å and 3 Hf at 2.86 Å", "Sb": "3 Ti at 2.83 Å and 6 Hf at 2.94 Å"}, "shortest_distances_of_other_pairs_Å": {"Hf–Hf": 3.83, "Ga–Ga": 3.89, "Sb–Sb": 3.89}, "lowest_mixture_of_other_formulas": [{"formula": "HfTiSb", "space_group": "Pnma", "share_of_atoms": 0.556, "formation_energy_eV_per_atom": -0.589, "structure_is_from": "OQMD"}, {"formula": "Hf3Ti2Ga3", "space_group": "P6_3/mcm", "share_of_atoms": 0.296, "formation_energy_eV_per_atom": -0.56, "structure_is_from": "the Materials Project"}, {"formula": "HfTi2Sb", "space_group": "Cmcm", "share_of_atoms": 0.148, "formation_energy_eV_per_atom": -0.467, "structure_is_from": "Alexandria"}], "energy_above_that_mixture_meV_per_atom": -48}, "notes_on_the_results": {"notes": ["The formation energy is relative to hcp Hf, ω-Ti (lower in r²SCAN than its usual form), α-Ga and rhombohedral Sb.", "The relaxed crystal is itself among the listed phases, one from OQMD.", "No lower state came from starting with parallel spins."]}, "run_times": {"relaxation_and_ground_state": ["The learned potential PET-MAD, first guess at the structure, which DFT may not use (9 atoms): 19 s on 4 vCPUs (AMD EPYC).", "r²SCAN single point, 5 runs (9 atoms): from 10 s (225 k-points, light settings) to 23 s (637 k-points) on 4 vCPUs (AMD EPYC), summing to 91 s.", "r²SCAN relaxation (9 atoms, 250 k-points, 5 steps): 28 s on 4 vCPUs (AMD EPYC).", "r²SCAN single point with band energies (9 atoms, 360 k-points, bands at 128 k-points): 13 s on 16 vCPUs (AMD EPYC).", "r²SCAN single point with density of states (9 atoms, 128 k-points, 1,024-point k-mesh for the density of states): 22 s on 4 vCPUs (AMD EPYC).", "r²SCAN+SOC single point with density of states (9 atoms, 128 k-points, 1,024-point k-mesh for the density of states): 33 s on 16 vCPUs (AMD EPYC).", "Together these used 23 vCPU-minutes."]}}